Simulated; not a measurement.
{"formula": "La3SbO3", "space_group": "C2/m", "property": "surface energy and band edges", "of": {"face": "(1 0 -2)", "termination": "2 O, with LaO at 0.18 Å beneath it as cut"}, "method": {"name": "r²SCAN on a slab, with HSE06 for the band edges that are marked so", "program": "dft", "known_error": "In our tests on ten faces, ionisation energies were on average 0.4 eV off in HSE06 and 0.8 in r²SCAN, and up to 1.1 and 1.7 too low (MgO), and seven faces' affinities 0.3 and 0.4 eV off on average, and up to 0.9 and 1.2; the surface energy is untested."}, "notes": ["The band edges given are the crystal's own.", "The surface stress is rough: in our test on one face of a metal, it went from 0.8 to 1.9 N/m with the mesh and the thickness.", "The cut breaks 8.0 La–Sb (3.35 to 3.58 Å) and 6.0 La–O (2.33 to 2.71 Å) bonds per nm², for the two new faces together.", "The slab is bare and stoichiometric. A learned potential (PET-OMat) chose its cut and starting positions, from which r²SCAN relaxed it, with its middle held. A reconstruction may have been missed.", "The values leave out spin–orbit coupling."], "caution": "Some of these results are doubtful; see the notes after them.", "values": {"surface_energy_J_per_m2": 0.76, "ionisation_energy_eV": 3.0, "electron_affinity_eV": 2.0, "ionisation_energy_hse06_eV": 3.09, "electron_affinity_hse06_eV": 1.79, "work_function_eV": 2.82, "gap_at_face_eV": 0.0, "tensile_surface_stress_averaged_over_directions_N_per_m": 1.1, "outer_atoms_move_out_from_slab_middle_A": {"O": {"least": -0.17, "greatest": 0.0}}}, "structure": {"cell": {"a": 13.893, "b": 4.123, "c": 12.379, "beta": 118.66}, "sites": [["La", "4i", 0.1192, 0, 0.4442], ["La", "4i", 0.1279, 0, 0.8989], ["La", "4i", 0.3462, 0, 0.7933], ["Sb", "4i", 0.377, 0, 0.317], ["O", "4i", 0.064, 0, 0.2024], ["O", "4i", 0.3104, 0, 0.589], ["O", "4i", 0.3392, 0, 0.9883]], "relaxed_in": "r²SCAN", "starting_structure": "a measured one from the Crystallography Open Database", "slab": {"atoms": 84, "thickness_A": 18.6, "surface_cell": {"a": 4.12, "b": 24.4, "gamma": 90.0}}}, "ground_state": {"method": "r²SCAN", "program": "dft", "energy_above_hull_meV_per_atom": 0, "magnetic_order": "none"}, "notes_on_the_results": {"notes": ["The face has states of its own at the Fermi level. Moments or a larger reconstruction could open a gap and lower the energy.", "HSE06 was run on a mesh that is coarse for a slab with no gap, so its band edges are less sure.", "The final run, on a finer mesh than the relaxation's, leaves forces of up to 0.08 eV/Å, so the moves are rough.", "The remaining notes are on the crystal's structure and ground state.", "At its size, the gap in r²SCAN is typically 20 to 40% too narrow, by our tests, and can be under half the real one."]}, "run_times": {"this_property": ["The learned potential PET-OMat, first guess at the structure, which DFT may not use (14 atoms): 12 s on 4 vCPUs (AMD EPYC).", "The learned potential PET-OMat, screening and relaxations of candidate slabs, 3 runs (at most 128 atoms): from 59 s (1 face) to 7.2 min (16 faces) on 16 vCPUs (AMD EPYC), summing to 9.5 min.", "r²SCAN relaxation in a fixed cell, 7 runs (cell with vacuum): from 30 s (28 atoms, 12 k-points, 6 steps) to 4.8 min (126 atoms, 4 k-points, 7 steps) on 16 vCPUs (AMD EPYC), summing to 16 min.", "r²SCAN single point, 10 runs: from 18 s (28 atoms, 21 k-points, cell with vacuum) to 7.6 min (126 atoms, 9 k-points, cell with vacuum) on 16 vCPUs (AMD EPYC), summing to 19 min.", "r²SCAN single point, 2 runs: 37 s (14 atoms, 126 k-points) and 46 s (28 atoms, 8 k-points, cell with vacuum) on 4 vCPUs (AMD EPYC).", "r²SCAN single point with band energies, 2 runs (cell with vacuum): 52 s (42 atoms, 21 k-points, bands at 21 k-points) and 5.2 min (126 atoms, 9 k-points, bands at 14 k-points) on 16 vCPUs (AMD EPYC).", "r²SCAN single point with band energies, 2 runs (14 atoms, bands at 1 k-point): 19 s (54 k-points) and 25 s (100 k-points) on 4 vCPUs (AMD EPYC).", "HSE06 single point with band energies (14 atoms, 54 k-points, bands at 4 k-points): 42 s on 16 vCPUs (AMD EPYC).", "HSE06 single point, 2 runs (cell with vacuum): 36 min (28 atoms, 8 k-points) and 1.9 h (56 atoms, 5 k-points) on 16 vCPUs (AMD EPYC).", "HSE06 single point (84 atoms, 4 k-points, cell with vacuum): 4.2 h on 32 vCPUs (Intel Xeon).", "Together these used 188 vCPU-hours.", "These runs were for 3 cuts of its faces together."]}}